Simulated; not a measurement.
{"material": "amorphous Sc₀.₆Zr₀.₄O₁.₇ on 4H-SiC", "family": "amorphous insulators on GaN and silicon carbide", "design": {"channel": "4H-SiC", "host": "Sc", "guest": "Zr", "share": 0.4, "nitrogen": 0}, "what": "one periodic stack of amorphous Sc₀.₆Zr₀.₄O₁.₇ and 4H-SiC(0001), with two interfaces", "formula": "Sc22Zr15C120H24O75Si120", "method": "Quenched from the melt with the learned potential PET-MAD, and partly relaxed in r²SCAN with the channel's inner planes held. The barriers use this stack's line-up, HSE06 edges for the channel, and dielectric-dependent PBE0 edges for the vibrating glass. The channel is two mirrored halves, whose backs are capped with hydrogen and face each other across a gap.", "check_against_measurements": {"summary": "Barriers for holes were compared with 18 photoemission values from three groups, mostly of simple oxides on GaN. A change of insulator within one group's values was 0.63 eV off, against 1.03 eV for predicting no change, but among the metal oxides alone it was hardly better than predicting no change. Barriers for electrons failed the same check (1.6 eV off, no better than no change), and oxynitrides, the interface's own dipole and the other properties are unchecked.", "properties": {"barrier for holes": {"bar": "missed, with an error in a change of 0.63 eV, where 0.5 was allowed and predicting no change gives 1.03", "least_change_taken_as_resolved": "0.65 eV"}}, "failed": {"barrier for electrons": "an error in a change of 1.63 eV, against a bar of 0.50 and 1.60 for predicting no change"}}, "known_limit": "Against 12 measured cases on GaN and SiC, ten of this method's conduction edges were within about 0.8 eV, as often high as low. MgO's was about 3 eV too low, and that of an oxide of Al and Ti 1.5 eV too high. So a change in the barrier for electrons between insulators was no better than predicting none.", "caveats": ["By our own rule, a cell is partly crystallised if its cations' strongest Bragg peak is over half a perfect crystal's. Glassy ones have 0.15 to 0.4 of it, and some lie between.", "The hybrid's gaps of these glasses can miss those of real films by about 2 eV either way. Silica's is 9.9 eV against a measured 8.9 (Afanas'ev and Stesmans, 2000), and MgO's barriers on GaN are 2.3 eV for holes and 0.1 for electrons, against a measured 1.2 and 2.8 (Supardan and colleagues, 2019)."], "quench_ps": 13.8, "partly_crystallised": false, "strongest_bragg_peak_of_the_cations": 0.298, "barriers_ev": {"electrons": 0.473, "holes": 2.026}, "r2scan_gap_at_one_k_point_ev": 2.943, "largest_force_left_ev_angstrom": 0.081, "structure_from_learned_potential": {"lattice_angstrom": [[9.228, 5.328, 0.0], [-9.228, 5.328, 0.0], [0.0, 0.0, 43.951]], "sites_fractional": [["Si", 0.9989, 0.5051, 0.6237], ["Si", 0.1649, 0.8354, 0.6227], ["Si", 0.001, 0.0025, 0.624], ["Si", 0.1658, 0.3359, 0.6258], ["Si", 0.3295, 0.6678, 0.6238], ["Si", 0.3314, 0.1691, 0.6235], ["Si", 0.4963, 0.5008, 0.6238], ["Si", 0.6646, 0.8394, 0.6246], ["Si", 0.4946, 0.001, 0.6226], ["Si", 0.6677, 0.3395, 0.6247], ["Si", 0.83, 0.6726, 0.6239], ["Si", 0.8288, 0.1712, 0.6254], ["C", 0.1647, 0.6691, 0.6089], ["C", 0.3297, 0.0021, 0.6088], ["C", 0.1651, 0.1697, 0.6098], ["C", 0.3307, 0.5012, 0.6099], ["C", 0.4976, 0.8347, 0.6095], ["C", 0.4997, 0.3354, 0.6099], ["C", 0.6629, 0.6704, 0.61], ["C", 0.8337, 0.0052, 0.6108], ["C", 0.6642, 0.1705, 0.6098], ["C", 0.8324, 0.5054, 0.6097], ["C", 0.9981, 0.8354, 0.6093], ["C", 0.9979, 0.3358, 0.6111], ["Si", 0.1662, 0.6669, 0.5661], ["Si", 0.3326, 0.0004, 0.566], ["Si", 0.1662, 0.1673, 0.5666], ["Si", 0.3327, 0.5, 0.5667], ["Si", 0.4997, 0.8331, 0.5664], ["Si", 0.5001, 0.3335, 0.5666], ["Si", 0.6658, 0.6674, 0.5666], ["Si", 0.8335, 0.0013, 0.5669], ["Si", 0.6665, 0.1677, 0.5666], ["Si", 0.8331, 0.501, 0.5665], ["Si", 0.9996, 0.8335, 0.5662], ["Si", 0.9996, 0.3334, 0.5671], ["C", 0.1667, 0.5, 0.552], ["C", 0.3333, 0.8333, 0.552], ["C", 0.1667, 1.0, 0.552], ["C", 0.3333, 0.3333, 0.552], ["C", 0.5, 0.6667, 0.552], ["C", 0.5, 0.1667, 0.552], ["C", 0.6667, 0.5, 0.552], ["C", 0.8333, 0.8333, 0.552], ["C", 0.6667, 1.0, 0.552], ["C", 0.8333, 0.3333, 0.552], ["C", 0.0, 0.6667, 0.552], ["C", 0.0, 0.1667, 0.552], ["Si", 0.1667, 0.5, 0.5089], ["Si", 0.3333, 0.8333, 0.5089], ["Si", 0.1667, 1.0, 0.5089], ["Si", 0.3333, 0.3333, 0.5089], ["Si", 0.5, 0.6667, 0.5089], ["Si", 0.5, 0.1667, 0.5089], ["Si", 0.6667, 0.5, 0.5089], ["Si", 0.8333, 0.8333, 0.5089], ["Si", 0.6667, 1.0, 0.5089], ["Si", 0.8333, 0.3333, 0.5089], ["Si", 0.0, 0.6667, 0.5089], ["Si", 0.0, 0.1667, 0.5089], ["C", 0.1667, 0.6667, 0.4946], ["C", 0.3333, 0.0, 0.4946], ["C", 0.1667, 0.1667, 0.4946], ["C", 0.3333, 0.5, 0.4946], ["C", 0.5, 0.8333, 0.4946], ["C", 0.5, 0.3333, 0.4946], ["C", 0.6667, 0.6667, 0.4946], ["C", 0.8333, 0.0, 0.4946], ["C", 0.6667, 0.1667, 0.4946], ["C", 0.8333, 0.5, 0.4946], ["C", 0.0, 0.8333, 0.4946], ["C", 0.0, 0.3333, 0.4946], ["Si", 0.1667, 0.6667, 0.4516], ["Si", 0.3333, 0.0, 0.4516], ["Si", 0.1667, 0.1667, 0.4516], ["Si", 0.3333, 0.5, 0.4516], ["Si", 0.5, 0.8333, 0.4516], ["Si", 0.5, 0.3333, 0.4516], ["Si", 0.6667, 0.6667, 0.4516], ["Si", 0.8333, 0.0, 0.4516], ["Si", 0.6667, 0.1667, 0.4516], ["Si", 0.8333, 0.5, 0.4516], ["Si", 0.0, 0.8333, 0.4516], ["Si", 0.0, 0.3333, 0.4516], ["C", 1.0, 0.5, 0.4375], ["C", 0.1667, 0.8333, 0.4375], ["C", 0.0, 0.0, 0.4375], ["C", 0.1667, 0.3333, 0.4375], ["C", 0.3333, 0.6667, 0.4375], ["C", 0.3333, 0.1667, 0.4375], ["C", 0.5, 0.5, 0.4375], ["C", 0.6667, 0.8333, 0.4375], ["C", 0.5, 1.0, 0.4375], ["C", 0.6667, 0.3333, 0.4375], ["C", 0.8333, 0.6667, 0.4375], ["C", 0.8333, 0.1667, 0.4375], ["Si", 1.0, 0.5, 0.3944], ["Si", 0.1667, 0.8333, 0.3944], ["Si", 0.0, 0.0, 0.3944], ["Si", 0.1667, 0.3333, 0.3944], ["Si", 0.3333, 0.6667, 0.3944], ["Si", 0.3333, 0.1667, 0.3944], ["Si", 0.5, 0.5, 0.3944], ["Si", 0.6667, 0.8333, 0.3944], ["Si", 0.5, 1.0, 0.3944], ["Si", 0.6667, 0.3333, 0.3944], ["Si", 0.8333, 0.6667, 0.3944], ["Si", 0.8333, 0.1667, 0.3944], ["C", 0.1667, 0.6667, 0.38], ["C", 0.3333, 0.0, 0.38], ["C", 0.1667, 0.1667, 0.38], ["C", 0.3333, 0.5, 0.38], ["C", 0.5, 0.8333, 0.38], ["C", 0.5, 0.3333, 0.38], ["C", 0.6667, 0.6667, 0.38], ["C", 0.8333, 0.0, 0.38], ["C", 0.6667, 0.1667, 0.38], ["C", 0.8333, 0.5, 0.38], ["C", 0.0, 0.8333, 0.38], ["C", 0.0, 0.3333, 0.38], ["H", 0.1667, 0.6667, 0.3557], ["H", 0.3333, 0.0, 0.3557], ["H", 0.1667, 0.1667, 0.3557], ["H", 0.3333, 0.5, 0.3557], ["H", 0.5, 0.8333, 0.3557], ["H", 0.5, 0.3333, 0.3557], ["H", 0.6667, 0.6667, 0.3557], ["H", 0.8333, 0.0, 0.3557], ["H", 0.6667, 0.1667, 0.3557], ["H", 0.8333, 0.5, 0.3557], ["H", 0.0, 0.8333, 0.3557], ["H", 0.0, 0.3333, 0.3557], ["Si", 0.0009, 0.5009, 0.0003], ["Si", 0.1652, 0.8304, 0.0002], ["Si", 0.9998, 0.9997, 0.0006], ["Si", 0.1675, 0.3344, 0.0003], ["Si", 0.3355, 0.6684, 0.0023], ["Si", 0.3314, 0.1647, 0.9988], ["Si", 0.4996, 0.4999, 0.0], ["Si", 0.6663, 0.8346, 0.0012], ["Si", 0.4997, 0.0016, 0.9986], ["Si", 0.6716, 0.3384, 0.9979], ["Si", 0.8328, 0.6704, 0.9989], ["Si", 0.8335, 0.168, 0.0003], ["C", 0.1667, 0.6657, 0.0149], ["C", 0.333, 0.9999, 0.0135], ["C", 0.1673, 0.1673, 0.0141], ["C", 0.3347, 0.5002, 0.0149], ["C", 0.5012, 0.8371, 0.0148], ["C", 0.5011, 0.3329, 0.0126], ["C", 0.6654, 0.6666, 0.0142], ["C", 0.8331, 0.0013, 0.0145], ["C", 0.6664, 0.1692, 0.0132], ["C", 0.8347, 0.5035, 0.0135], ["C", 0.9994, 0.8327, 0.0143], ["C", 0.0, 0.3337, 0.0142], ["Si", 0.1663, 0.6664, 0.0576], ["Si", 0.3334, 0.0002, 0.0568], ["Si", 0.167, 0.1667, 0.0571], ["Si", 0.3337, 0.4998, 0.0576], ["Si", 0.5003, 0.8345, 0.0576], ["Si", 0.5003, 0.3331, 0.0566], ["Si", 0.6664, 0.6664, 0.0573], ["Si", 0.8333, 0.0004, 0.0574], ["Si", 0.6663, 0.1673, 0.0567], ["Si", 0.8334, 0.5007, 0.0569], ["Si", 0.9998, 0.8329, 0.0572], ["Si", 0.9999, 0.3333, 0.0573], ["C", 0.1667, 0.5, 0.0715], ["C", 0.3333, 0.8333, 0.0715], ["C", 0.1667, 1.0, 0.0715], ["C", 0.3333, 0.3333, 0.0715], ["C", 0.5, 0.6667, 0.0715], ["C", 0.5, 0.1667, 0.0715], ["C", 0.6667, 0.5, 0.0715], ["C", 0.8333, 0.8333, 0.0715], ["C", 0.6667, 1.0, 0.0715], ["C", 0.8333, 0.3333, 0.0715], ["C", 0.0, 0.6667, 0.0715], ["C", 0.0, 0.1667, 0.0715], ["Si", 0.1667, 0.5, 0.1146], ["Si", 0.3333, 0.8333, 0.1146], ["Si", 0.1667, 1.0, 0.1146], ["Si", 0.3333, 0.3333, 0.1146], ["Si", 0.5, 0.6667, 0.1146], ["Si", 0.5, 0.1667, 0.1146], ["Si", 0.6667, 0.5, 0.1146], ["Si", 0.8333, 0.8333, 0.1146], ["Si", 0.6667, 1.0, 0.1146], ["Si", 0.8333, 0.3333, 0.1146], ["Si", 0.0, 0.6667, 0.1146], ["Si", 0.0, 0.1667, 0.1146], ["C", 0.1667, 0.6667, 0.1289], ["C", 0.3333, 0.0, 0.1289], ["C", 0.1667, 0.1667, 0.1289], ["C", 0.3333, 0.5, 0.1289], ["C", 0.5, 0.8333, 0.1289], ["C", 0.5, 0.3333, 0.1289], ["C", 0.6667, 0.6667, 0.1289], ["C", 0.8333, 0.0, 0.1289], ["C", 0.6667, 0.1667, 0.1289], ["C", 0.8333, 0.5, 0.1289], ["C", 0.0, 0.8333, 0.1289], ["C", 0.0, 0.3333, 0.1289], ["Si", 0.1667, 0.6667, 0.1719], ["Si", 0.3333, 0.0, 0.1719], ["Si", 0.1667, 0.1667, 0.1719], ["Si", 0.3333, 0.5, 0.1719], ["Si", 0.5, 0.8333, 0.1719], ["Si", 0.5, 0.3333, 0.1719], ["Si", 0.6667, 0.6667, 0.1719], ["Si", 0.8333, 0.0, 0.1719], ["Si", 0.6667, 0.1667, 0.1719], ["Si", 0.8333, 0.5, 0.1719], ["Si", 0.0, 0.8333, 0.1719], ["Si", 0.0, 0.3333, 0.1719], ["C", 1.0, 0.5, 0.1861], ["C", 0.1667, 0.8333, 0.1861], ["C", 0.0, 0.0, 0.1861], ["C", 0.1667, 0.3333, 0.1861], ["C", 0.3333, 0.6667, 0.1861], ["C", 0.3333, 0.1667, 0.1861], ["C", 0.5, 0.5, 0.1861], ["C", 0.6667, 0.8333, 0.1861], ["C", 0.5, 1.0, 0.1861], ["C", 0.6667, 0.3333, 0.1861], ["C", 0.8333, 0.6667, 0.1861], ["C", 0.8333, 0.1667, 0.1861], ["Si", 1.0, 0.5, 0.2292], ["Si", 0.1667, 0.8333, 0.2292], ["Si", 0.0, 0.0, 0.2292], ["Si", 0.1667, 0.3333, 0.2292], ["Si", 0.3333, 0.6667, 0.2292], ["Si", 0.3333, 0.1667, 0.2292], ["Si", 0.5, 0.5, 0.2292], ["Si", 0.6667, 0.8333, 0.2292], ["Si", 0.5, 1.0, 0.2292], ["Si", 0.6667, 0.3333, 0.2292], ["Si", 0.8333, 0.6667, 0.2292], ["Si", 0.8333, 0.1667, 0.2292], ["C", 0.1667, 0.6667, 0.2435], ["C", 0.3333, 0.0, 0.2435], ["C", 0.1667, 0.1667, 0.2435], ["C", 0.3333, 0.5, 0.2435], ["C", 0.5, 0.8333, 0.2435], ["C", 0.5, 0.3333, 0.2435], ["C", 0.6667, 0.6667, 0.2435], ["C", 0.8333, 0.0, 0.2435], ["C", 0.6667, 0.1667, 0.2435], ["C", 0.8333, 0.5, 0.2435], ["C", 0.0, 0.8333, 0.2435], ["C", 0.0, 0.3333, 0.2435], ["H", 0.1667, 0.6667, 0.2678], ["H", 0.3333, 0.0, 0.2678], ["H", 0.1667, 0.1667, 0.2678], ["H", 0.3333, 0.5, 0.2678], ["H", 0.5, 0.8333, 0.2678], ["H", 0.5, 0.3333, 0.2678], ["H", 0.6667, 0.6667, 0.2678], ["H", 0.8333, 0.0, 0.2678], ["H", 0.6667, 0.1667, 0.2678], ["H", 0.8333, 0.5, 0.2678], ["H", 0.0, 0.8333, 0.2678], ["H", 0.0, 0.3333, 0.2678], ["O", 0.809, 0.1767, 0.6634], ["O", 0.3599, 0.4403, 0.8486], ["O", 0.4219, 0.0531, 0.7791], ["O", 0.3117, 0.6637, 0.6607], ["O", 0.5109, 0.8394, 0.9106], ["O", 0.49, 0.7451, 0.8491], ["Zr", 0.7611, 0.0254, 0.758], ["Sc", 0.8554, 0.3362, 0.9316], ["O", 0.7619, 0.1862, 0.7221], ["O", 0.9783, 0.2187, 0.7677], ["O", 0.2294, 0.4081, 0.7355], ["O", 0.8216, 0.6766, 0.9616], ["Sc", 0.5752, 0.634, 0.8649], ["O", 0.8243, 0.8856, 0.7686], ["O", 0.0038, 0.4952, 0.9627], ["O", 0.6924, 0.3997, 0.7222], ["O", 0.7764, 0.4199, 0.8986], ["Sc", 0.7895, 0.007, 0.8594], ["O", 0.101, 0.0104, 0.7774], ["Zr", 0.6952, 0.512, 0.9265], ["O", 0.3227, 0.1644, 0.6608], ["O", 0.2521, 0.6176, 0.7766], ["O", 0.019, 0.5122, 0.7187], ["Sc", 0.0011, 0.6022, 0.882], ["O", 0.1901, 0.5951, 0.8553], ["Sc", 0.6159, 0.2168, 0.8732], ["O", 0.5004, 0.0009, 0.9609], ["Zr", 0.3365, 0.8628, 0.7513], ["O", 0.6741, 0.8612, 0.662], ["O", 0.1463, 0.983, 0.912], ["Sc", 0.2433, 0.0049, 0.8059], ["O", 0.6366, 0.6508, 0.9087], ["O", 0.7031, 0.9122, 0.7179], ["O", 0.286, 0.1971, 0.7177], ["O", 0.3363, 0.7155, 0.7205], ["O", 0.988, 0.2386, 0.8497], ["O", 0.5134, 0.5288, 0.7209], ["O", 0.541, 0.593, 0.784], ["O", 0.1539, 0.8058, 0.78], ["Zr", 0.9394, 0.8737, 0.926], ["Zr", 0.1694, 0.4019, 0.8704], ["Sc", 0.1565, 0.664, 0.8128], ["O", 0.1653, 0.8361, 0.6608], ["O", 0.6953, 0.3602, 0.9603], ["Zr", 0.1494, 0.1843, 0.7527], ["O", 0.7629, 0.0121, 0.8124], ["Sc", 0.0774, 0.4479, 0.7554], ["O", 0.6526, 0.5357, 0.8363], ["O", 0.6162, 0.3778, 0.7836], ["O", 0.9057, 0.6865, 0.9073], ["O", 0.4975, 0.4984, 0.9617], ["Sc", 0.6674, 0.545, 0.7526], ["Zr", 0.2695, 0.1182, 0.8743], ["O", 0.5301, 0.8667, 0.7714], ["Zr", 0.6828, 0.9997, 0.9324], ["Sc", 0.8829, 0.2481, 0.8114], ["O", 0.8315, 0.9691, 0.9072], ["Sc", 0.8421, 0.3618, 0.693], ["O", 0.0079, 0.9893, 0.6619], ["O", 0.1394, 0.0025, 0.8441], ["O", 0.3185, 0.518, 0.9127], ["O", 0.8259, 0.1684, 0.9626], ["O", 0.0155, 0.9917, 0.7202], ["Sc", 0.7264, 0.773, 0.8051], ["O", 0.7594, 0.3123, 0.8375], ["Sc", 0.1817, 0.5875, 0.9345], ["O", 0.8109, 0.6954, 0.7206], ["Zr", 0.8045, 0.4978, 0.8148], ["O", 0.9909, 0.9906, 0.964], ["Zr", 0.1726, 0.6761, 0.6897], ["O", 0.3262, 0.1622, 0.961], ["O", 0.1924, 0.2432, 0.8952], ["O", 0.0362, 0.4398, 0.904], ["O", 0.0006, 0.5139, 0.6614], ["O", 0.5966, 0.0256, 0.8556], ["Sc", 0.4971, 0.6707, 0.9358], ["O", 0.9707, 0.4594, 0.7947], ["O", 0.4944, 0.4895, 0.6614], ["O", 0.2153, 0.7493, 0.9053], ["O", 0.4874, 0.9956, 0.6594], ["O", 0.6861, 0.362, 0.6624], ["Zr", 0.1805, 0.0121, 0.6904], ["O", 0.1762, 0.338, 0.6629], ["Sc", 0.6661, 0.5211, 0.6879], ["Zr", 0.6309, 0.0161, 0.6905], ["O", 0.6595, 0.8351, 0.9636], ["O", 0.1727, 0.8473, 0.7191], ["O", 0.1793, 0.3421, 0.9634], ["O", 0.3263, 0.8735, 0.8286], ["O", 0.9764, 0.6418, 0.8391], ["Sc", 0.9816, 0.8254, 0.754], ["O", 0.4367, 0.2134, 0.841], ["O", 0.4856, 0.0258, 0.7224], ["O", 0.833, 0.6628, 0.7843], ["O", 0.7028, 0.1656, 0.7811], ["O", 0.2942, 0.2723, 0.7864], ["Sc", 0.3278, 0.3813, 0.6937], ["O", 0.1652, 0.8191, 0.9634], ["O", 0.7259, 0.1624, 0.9053], ["O", 0.4909, 0.3446, 0.9093], ["O", 0.7649, 0.8162, 0.8502], ["Sc", 0.5475, 0.9944, 0.8091], ["Zr", 0.3169, 0.3223, 0.933], ["Sc", 0.4137, 0.613, 0.7503], ["O", 0.4042, 0.0407, 0.8909], ["Sc", 0.5963, 0.2121, 0.7495], ["O", 0.3433, 0.6694, 0.9652], ["Zr", 0.3875, 0.8285, 0.8703], ["Sc", 0.8309, 0.8565, 0.6921], ["O", 0.8185, 0.6833, 0.6614], ["Zr", 0.4555, 0.3847, 0.8141], ["Sc", 0.3038, 0.956, 0.933]]}, "structure_after_r2scan": {"lattice_angstrom": [[9.228, 5.328, 0.0], [-9.228, 5.328, 0.0], [0.0, 0.0, 43.951]], "sites_fractional": [["Si", 0.0001, 0.502, 0.6233], ["Si", 0.1663, 0.8306, 0.6225], ["Si", 0.0029, 0.9989, 0.6238], ["Si", 0.168, 0.3335, 0.6256], ["Si", 0.3323, 0.6658, 0.6235], ["Si", 0.3325, 0.1668, 0.6234], ["Si", 0.4986, 0.4979, 0.6235], ["Si", 0.6671, 0.8359, 0.6239], ["Si", 0.4982, 0.9992, 0.6229], ["Si", 0.6697, 0.3355, 0.6239], ["Si", 0.831, 0.6683, 0.6232], ["Si", 0.8313, 0.1676, 0.6245], ["C", 0.1665, 0.6658, 0.6086], ["C", 0.3319, 0.9997, 0.6093], ["C", 0.1661, 0.1671, 0.6096], ["C", 0.333, 0.4993, 0.6098], ["C", 0.4997, 0.8329, 0.6094], ["C", 0.501, 0.3324, 0.6096], ["C", 0.6642, 0.6673, 0.6095], ["C", 0.8359, 0.0022, 0.6103], ["C", 0.6662, 0.1674, 0.6094], ["C", 0.8339, 0.5024, 0.6093], ["C", 0.9997, 0.8322, 0.6091], ["C", 0.9999, 0.3335, 0.6108], ["Si", 0.1664, 0.6663, 0.566], ["Si", 0.333, 0.0, 0.5662], ["Si", 0.1663, 0.1668, 0.5666], ["Si", 0.3332, 0.4997, 0.5667], ["Si", 0.4999, 0.8328, 0.5664], ["Si", 0.5002, 0.3329, 0.5665], ["Si", 0.6657, 0.6667, 0.5664], ["Si", 0.8341, 0.0008, 0.5667], ["Si", 0.6666, 0.167, 0.5664], ["Si", 0.8335, 0.5005, 0.5663], ["Si", 0.9998, 0.8329, 0.5662], ["Si", 0.0, 0.333, 0.567], ["C", 0.1667, 0.5, 0.552], ["C", 0.3333, 0.8333, 0.552], ["C", 0.1667, 1.0, 0.552], ["C", 0.3333, 0.3333, 0.552], ["C", 0.5, 0.6667, 0.552], ["C", 0.5, 0.1667, 0.552], ["C", 0.6667, 0.5, 0.552], ["C", 0.8333, 0.8333, 0.552], ["C", 0.6667, 1.0, 0.552], ["C", 0.8333, 0.3333, 0.552], ["C", 0.0, 0.6667, 0.552], ["C", 0.0, 0.1667, 0.552], ["Si", 0.1667, 0.5, 0.5089], ["Si", 0.3333, 0.8333, 0.5089], ["Si", 0.1667, 1.0, 0.5089], ["Si", 0.3333, 0.3333, 0.5089], ["Si", 0.5, 0.6667, 0.5089], ["Si", 0.5, 0.1667, 0.5089], ["Si", 0.6667, 0.5, 0.5089], ["Si", 0.8333, 0.8333, 0.5089], ["Si", 0.6667, 1.0, 0.5089], ["Si", 0.8333, 0.3333, 0.5089], ["Si", 0.0, 0.6667, 0.5089], ["Si", 0.0, 0.1667, 0.5089], ["C", 0.1667, 0.6667, 0.4946], ["C", 0.3333, 0.0, 0.4946], ["C", 0.1667, 0.1667, 0.4946], ["C", 0.3333, 0.5, 0.4946], ["C", 0.5, 0.8333, 0.4946], ["C", 0.5, 0.3333, 0.4946], ["C", 0.6667, 0.6667, 0.4946], ["C", 0.8333, 0.0, 0.4946], ["C", 0.6667, 0.1667, 0.4946], ["C", 0.8333, 0.5, 0.4946], ["C", 0.0, 0.8333, 0.4946], ["C", 0.0, 0.3333, 0.4946], ["Si", 0.1667, 0.6667, 0.4516], ["Si", 0.3333, 0.0, 0.4516], ["Si", 0.1667, 0.1667, 0.4516], ["Si", 0.3333, 0.5, 0.4516], ["Si", 0.5, 0.8333, 0.4516], ["Si", 0.5, 0.3333, 0.4516], ["Si", 0.6667, 0.6667, 0.4516], ["Si", 0.8333, 0.0, 0.4516], ["Si", 0.6667, 0.1667, 0.4516], ["Si", 0.8333, 0.5, 0.4516], ["Si", 0.0, 0.8333, 0.4516], ["Si", 0.0, 0.3333, 0.4516], ["C", 1.0, 0.5, 0.4375], ["C", 0.1667, 0.8333, 0.4375], ["C", 0.0, 0.0, 0.4375], ["C", 0.1667, 0.3333, 0.4375], ["C", 0.3333, 0.6667, 0.4375], ["C", 0.3333, 0.1667, 0.4375], ["C", 0.5, 0.5, 0.4375], ["C", 0.6667, 0.8333, 0.4375], ["C", 0.5, 1.0, 0.4375], ["C", 0.6667, 0.3333, 0.4375], ["C", 0.8333, 0.6667, 0.4375], ["C", 0.8333, 0.1667, 0.4375], ["Si", 1.0, 0.5, 0.3944], ["Si", 0.1667, 0.8333, 0.3944], ["Si", 0.0, 0.0, 0.3944], ["Si", 0.1667, 0.3333, 0.3944], ["Si", 0.3333, 0.6667, 0.3944], ["Si", 0.3333, 0.1667, 0.3944], ["Si", 0.5, 0.5, 0.3944], ["Si", 0.6667, 0.8333, 0.3944], ["Si", 0.5, 1.0, 0.3944], ["Si", 0.6667, 0.3333, 0.3944], ["Si", 0.8333, 0.6667, 0.3944], ["Si", 0.8333, 0.1667, 0.3944], ["C", 0.1667, 0.6667, 0.38], ["C", 0.3333, 0.0, 0.38], ["C", 0.1667, 0.1667, 0.38], ["C", 0.3333, 0.5, 0.38], ["C", 0.5, 0.8333, 0.38], ["C", 0.5, 0.3333, 0.38], ["C", 0.6667, 0.6667, 0.38], ["C", 0.8333, 0.0, 0.38], ["C", 0.6667, 0.1667, 0.38], ["C", 0.8333, 0.5, 0.38], ["C", 0.0, 0.8333, 0.38], ["C", 0.0, 0.3333, 0.38], ["H", 0.1667, 0.6667, 0.3557], ["H", 0.3333, 0.0, 0.3557], ["H", 0.1667, 0.1667, 0.3557], ["H", 0.3333, 0.5, 0.3557], ["H", 0.5, 0.8333, 0.3557], ["H", 0.5, 0.3333, 0.3557], ["H", 0.6667, 0.6667, 0.3557], ["H", 0.8333, 0.0, 0.3557], ["H", 0.6667, 0.1667, 0.3557], ["H", 0.8333, 0.5, 0.3557], ["H", 0.0, 0.8333, 0.3557], ["H", 0.0, 0.3333, 0.3557], ["Si", 0.0002, 0.4982, 0.9995], ["Si", 0.1634, 0.8331, 0.9993], ["Si", 0.9952, 0.9976, 0.9994], ["Si", 0.1679, 0.335, 0.9996], ["Si", 0.3369, 0.6691, 0.0011], ["Si", 0.3316, 0.1642, 0.9998], ["Si", 0.5013, 0.4983, 0.0003], ["Si", 0.6652, 0.8314, 0.002], ["Si", 0.4982, 0.9995, 0.999], ["Si", 0.6713, 0.3347, 0.9984], ["Si", 0.8332, 0.6668, 0.9992], ["Si", 0.8327, 0.1644, 0.0009], ["C", 0.1667, 0.6666, 0.0133], ["C", 0.3314, 0.9983, 0.0139], ["C", 0.1645, 0.1658, 0.0133], ["C", 0.3351, 0.5003, 0.0144], ["C", 0.5006, 0.835, 0.015], ["C", 0.5019, 0.3317, 0.0133], ["C", 0.6666, 0.6647, 0.0144], ["C", 0.8318, 0.9988, 0.0149], ["C", 0.6664, 0.1668, 0.0134], ["C", 0.835, 0.501, 0.0136], ["C", 0.9983, 0.833, 0.014], ["C", 0.0001, 0.3323, 0.014], ["Si", 0.1664, 0.6667, 0.0569], ["Si", 0.3328, 0.9995, 0.0569], ["Si", 0.1659, 0.1662, 0.0568], ["Si", 0.3338, 0.4999, 0.0573], ["Si", 0.4999, 0.8339, 0.0575], ["Si", 0.5007, 0.3329, 0.0568], ["Si", 0.6666, 0.666, 0.0574], ["Si", 0.8332, 0.9999, 0.0576], ["Si", 0.6662, 0.1668, 0.0568], ["Si", 0.8337, 0.5002, 0.0568], ["Si", 0.9997, 0.8332, 0.057], ["Si", 0.0001, 0.3331, 0.0571], ["C", 0.1667, 0.5, 0.0715], ["C", 0.3333, 0.8333, 0.0715], ["C", 0.1667, 1.0, 0.0715], ["C", 0.3333, 0.3333, 0.0715], ["C", 0.5, 0.6667, 0.0715], ["C", 0.5, 0.1667, 0.0715], ["C", 0.6667, 0.5, 0.0715], ["C", 0.8333, 0.8333, 0.0715], ["C", 0.6667, 1.0, 0.0715], ["C", 0.8333, 0.3333, 0.0715], ["C", 0.0, 0.6667, 0.0715], ["C", 0.0, 0.1667, 0.0715], ["Si", 0.1667, 0.5, 0.1146], ["Si", 0.3333, 0.8333, 0.1146], ["Si", 0.1667, 1.0, 0.1146], ["Si", 0.3333, 0.3333, 0.1146], ["Si", 0.5, 0.6667, 0.1146], ["Si", 0.5, 0.1667, 0.1146], ["Si", 0.6667, 0.5, 0.1146], ["Si", 0.8333, 0.8333, 0.1146], ["Si", 0.6667, 1.0, 0.1146], ["Si", 0.8333, 0.3333, 0.1146], ["Si", 0.0, 0.6667, 0.1146], ["Si", 0.0, 0.1667, 0.1146], ["C", 0.1667, 0.6667, 0.1289], ["C", 0.3333, 0.0, 0.1289], ["C", 0.1667, 0.1667, 0.1289], ["C", 0.3333, 0.5, 0.1289], ["C", 0.5, 0.8333, 0.1289], ["C", 0.5, 0.3333, 0.1289], ["C", 0.6667, 0.6667, 0.1289], ["C", 0.8333, 0.0, 0.1289], ["C", 0.6667, 0.1667, 0.1289], ["C", 0.8333, 0.5, 0.1289], ["C", 0.0, 0.8333, 0.1289], ["C", 0.0, 0.3333, 0.1289], ["Si", 0.1667, 0.6667, 0.1719], ["Si", 0.3333, 0.0, 0.1719], ["Si", 0.1667, 0.1667, 0.1719], ["Si", 0.3333, 0.5, 0.1719], ["Si", 0.5, 0.8333, 0.1719], ["Si", 0.5, 0.3333, 0.1719], ["Si", 0.6667, 0.6667, 0.1719], ["Si", 0.8333, 0.0, 0.1719], ["Si", 0.6667, 0.1667, 0.1719], ["Si", 0.8333, 0.5, 0.1719], ["Si", 0.0, 0.8333, 0.1719], ["Si", 0.0, 0.3333, 0.1719], ["C", 1.0, 0.5, 0.1861], ["C", 0.1667, 0.8333, 0.1861], ["C", 0.0, 0.0, 0.1861], ["C", 0.1667, 0.3333, 0.1861], ["C", 0.3333, 0.6667, 0.1861], ["C", 0.3333, 0.1667, 0.1861], ["C", 0.5, 0.5, 0.1861], ["C", 0.6667, 0.8333, 0.1861], ["C", 0.5, 1.0, 0.1861], ["C", 0.6667, 0.3333, 0.1861], ["C", 0.8333, 0.6667, 0.1861], ["C", 0.8333, 0.1667, 0.1861], ["Si", 1.0, 0.5, 0.2292], ["Si", 0.1667, 0.8333, 0.2292], ["Si", 0.0, 0.0, 0.2292], ["Si", 0.1667, 0.3333, 0.2292], ["Si", 0.3333, 0.6667, 0.2292], ["Si", 0.3333, 0.1667, 0.2292], ["Si", 0.5, 0.5, 0.2292], ["Si", 0.6667, 0.8333, 0.2292], ["Si", 0.5, 1.0, 0.2292], ["Si", 0.6667, 0.3333, 0.2292], ["Si", 0.8333, 0.6667, 0.2292], ["Si", 0.8333, 0.1667, 0.2292], ["C", 0.1667, 0.6667, 0.2435], ["C", 0.3333, 0.0, 0.2435], ["C", 0.1667, 0.1667, 0.2435], ["C", 0.3333, 0.5, 0.2435], ["C", 0.5, 0.8333, 0.2435], ["C", 0.5, 0.3333, 0.2435], ["C", 0.6667, 0.6667, 0.2435], ["C", 0.8333, 0.0, 0.2435], ["C", 0.6667, 0.1667, 0.2435], ["C", 0.8333, 0.5, 0.2435], ["C", 0.0, 0.8333, 0.2435], ["C", 0.0, 0.3333, 0.2435], ["H", 0.1667, 0.6667, 0.2678], ["H", 0.3333, 0.0, 0.2678], ["H", 0.1667, 0.1667, 0.2678], ["H", 0.3333, 0.5, 0.2678], ["H", 0.5, 0.8333, 0.2678], ["H", 0.5, 0.3333, 0.2678], ["H", 0.6667, 0.6667, 0.2678], ["H", 0.8333, 0.0, 0.2678], ["H", 0.6667, 0.1667, 0.2678], ["H", 0.8333, 0.5, 0.2678], ["H", 0.0, 0.8333, 0.2678], ["H", 0.0, 0.3333, 0.2678], ["O", 0.8146, 0.1689, 0.6624], ["O", 0.3649, 0.3849, 0.8498], ["O", 0.4341, 0.0316, 0.7803], ["O", 0.3184, 0.6634, 0.6605], ["O", 0.5594, 0.8487, 0.9108], ["O", 0.477, 0.6903, 0.8536], ["Zr", 0.7741, 0.9983, 0.7581], ["Sc", 0.8535, 0.3146, 0.9321], ["O", 0.7731, 0.1712, 0.7214], ["O", 0.9904, 0.19, 0.7668], ["O", 0.2335, 0.3762, 0.7331], ["O", 0.8312, 0.6682, 0.9616], ["Sc", 0.5825, 0.5963, 0.8658], ["O", 0.837, 0.8576, 0.768], ["O", 0.0031, 0.4859, 0.9618], ["O", 0.6998, 0.3786, 0.7211], ["O", 0.7747, 0.3906, 0.8988], ["Sc", 0.8143, 0.9823, 0.8582], ["O", 0.1204, 0.9804, 0.7763], ["Zr", 0.7083, 0.5016, 0.927], ["O", 0.3225, 0.164, 0.6609], ["O", 0.2573, 0.5568, 0.7795], ["O", 0.0254, 0.4893, 0.7179], ["Sc", 0.0206, 0.5751, 0.8813], ["O", 0.1775, 0.5407, 0.8536], ["Sc", 0.6457, 0.1892, 0.873], ["O", 0.4907, 0.9942, 0.9622], ["Zr", 0.3537, 0.8483, 0.7498], ["O", 0.6799, 0.8543, 0.6614], ["O", 0.1863, 0.9688, 0.9103], ["Sc", 0.2509, 0.9622, 0.8067], ["O", 0.6459, 0.6352, 0.9092], ["O", 0.7133, 0.8955, 0.7174], ["O", 0.2959, 0.1714, 0.7177], ["O", 0.3312, 0.6823, 0.7227], ["O", 0.001, 0.2017, 0.8485], ["O", 0.5183, 0.4991, 0.7206], ["O", 0.5562, 0.5683, 0.7829], ["O", 0.1728, 0.7713, 0.7794], ["Zr", 0.9942, 0.854, 0.9293], ["Zr", 0.1757, 0.3643, 0.8703], ["Sc", 0.1737, 0.6269, 0.8124], ["O", 0.1676, 0.8254, 0.6604], ["O", 0.6954, 0.3499, 0.9606], ["Zr", 0.1659, 0.1596, 0.7532], ["O", 0.778, 0.9876, 0.811], ["Sc", 0.0835, 0.416, 0.7538], ["O", 0.6682, 0.5162, 0.8338], ["O", 0.6334, 0.3525, 0.7827], ["O", 0.9247, 0.6618, 0.908], ["O", 0.5045, 0.4964, 0.9621], ["Sc", 0.6782, 0.52, 0.7517], ["Zr", 0.3121, 0.124, 0.8759], ["O", 0.5369, 0.8426, 0.7708], ["Zr", 0.7607, 0.9856, 0.9315], ["Sc", 0.8997, 0.2224, 0.8106], ["O", 0.8803, 0.9399, 0.9041], ["Sc", 0.8472, 0.3478, 0.6924], ["O", 0.0116, 0.9826, 0.6615], ["O", 0.184, 0.0134, 0.8443], ["O", 0.3336, 0.5034, 0.912], ["O", 0.8325, 0.1583, 0.9631], ["O", 0.0227, 0.9675, 0.7195], ["Sc", 0.7399, 0.7362, 0.8044], ["O", 0.7853, 0.2908, 0.8373], ["Sc", 0.1842, 0.5347, 0.9359], ["O", 0.8179, 0.674, 0.7195], ["Zr", 0.8229, 0.4736, 0.8141], ["O", 0.9723, 0.9845, 0.9622], ["Zr", 0.1752, 0.6587, 0.69], ["O", 0.3277, 0.1677, 0.9627], ["O", 0.2007, 0.2181, 0.8983], ["O", 0.0388, 0.4074, 0.904], ["O", 0.0021, 0.5087, 0.661], ["O", 0.6182, 0.9941, 0.8544], ["Sc", 0.509, 0.6697, 0.9354], ["O", 0.9776, 0.4313, 0.7926], ["O", 0.4991, 0.4841, 0.661], ["O", 0.2399, 0.7209, 0.9052], ["O", 0.4987, 0.9959, 0.6598], ["O", 0.6895, 0.3531, 0.6614], ["Zr", 0.1851, 0.9955, 0.6895], ["O", 0.1801, 0.3349, 0.6626], ["Sc", 0.6695, 0.5058, 0.6873], ["Zr", 0.644, 0.0046, 0.6895], ["O", 0.6607, 0.825, 0.9646], ["O", 0.1827, 0.8297, 0.7186], ["O", 0.1821, 0.3523, 0.9621], ["O", 0.3433, 0.8413, 0.8294], ["O", 0.9923, 0.6199, 0.8383], ["Sc", 0.9937, 0.7988, 0.7525], ["O", 0.4827, 0.2004, 0.8425], ["O", 0.4967, 0.009, 0.7219], ["O", 0.8504, 0.6353, 0.7825], ["O", 0.7168, 0.1403, 0.7806], ["O", 0.3151, 0.254, 0.785], ["Sc", 0.3307, 0.354, 0.6918], ["O", 0.1535, 0.835, 0.9618], ["O", 0.7681, 0.1385, 0.904], ["O", 0.4979, 0.3376, 0.9087], ["O", 0.7617, 0.7834, 0.8488], ["Sc", 0.5619, 0.9729, 0.8083], ["Zr", 0.3311, 0.317, 0.9342], ["Sc", 0.4154, 0.576, 0.7509], ["O", 0.4377, 0.0287, 0.8913], ["Sc", 0.6125, 0.193, 0.7494], ["O", 0.347, 0.6729, 0.9635], ["Zr", 0.4178, 0.8157, 0.8719], ["Sc", 0.8377, 0.8399, 0.6914], ["O", 0.8176, 0.6735, 0.6606], ["Zr", 0.4735, 0.3506, 0.8142], ["Sc", 0.33, 0.9191, 0.9316]]}, "definitions": "The barrier for holes is the channel's valence edge less the insulator's, and that for electrons is the insulator's conduction edge less the channel's. By our own rule, the glass's valence edge passes over one filled level for every 20 anions, which in oxides usually puts it 0.2 to 0.7 eV under the highest, and with nitrogen can put it further. Its conduction edge passes over up to as many empty levels that are spread over fewer than ten atoms.", "run_times": ["r²SCAN and HSE06 on the channel's crystal (8 atoms): 8 s on 16 vCPUs (Intel Xeon).", "melt, quench and vibrations of the glass with PET-MAD, 6 runs (108 atoms): 1,836 to 2,384 s each on 4 vCPUs (AMD EPYC).", "r²SCAN relaxation of the glass in the DFT code, 6 runs (108 atoms): 117 to 609 s each on 16 vCPUs (AMD EPYC, Intel Xeon).", "levels of the glass in the DFT code, once with HSE06 and twice with dielectric-dependent PBE0, 6 runs (108 atoms): 247 to 283 s each on 16 vCPUs (AMD EPYC).", "melt and quench of the insulator on the channel with PET-MAD, 10 runs (280 atoms): 888 to 2,321 s each on 16 vCPUs (AMD EPYC, Intel Xeon).", "r²SCAN relaxation of the stack in the DFT code, 10 runs (376 atoms): 186 to 505 s each on 16 vCPUs (AMD EPYC, Intel Xeon)."]}